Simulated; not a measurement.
{"formula": "Sr3CaMn2O8", "space_group": "P4mm", "property": "dielectric response", "method": {"name": "r²SCAN+U (U = 1.7 eV on Mn) finite displacements for the vibrations and the Born charges, by forces and Berry phases, and HSE06 perturbation theory for the electronic permittivity, at 0 K, in its magnetic order and averaged over that order's domains", "program": "dft", "known_error": "In our tests of this method on magnetic insulators in which HSE06 gave a value, most of them with a U, the electronic permittivity was typically 5% from the measured one (12 crystals, whose mean errors reached 10%), and the static one typically 7% (15, many measured at room temperature, whose mean errors reached 21%)."}, "notes": ["Perturbation theory here doesn't take r²SCAN with spin, so the electronic permittivity is HSE06's, on the same structure.", "The indices and the reflectance, at normal incidence, hold well below the gap and above the vibrations, and the polarisability is by Clausius and Mossotti's relation. A single permittivity is a mean over directions, and the single index and the reflectance follow from the mean electronic permittivity. The principal indices are listed lowest first, and the birefringence is their spread.", "Tensors have x along a and y in the plane of a and b, and a Born tensor is that of the atom at its site's listed position, with a row for each direction of the field. An element's sites are numbered in the structure's order.", "The listed frequencies are harmonic, at Γ and transverse, with each degenerate set given once. Stability away from Γ wasn't calculated.", "The static permittivity is for a cell that keeps its shape, so it leaves out any part from a piezoelectric strain.", "The remaining notes are on the crystal's structure and ground state.", "In our tests on oxides, the gap in r²SCAN with a U missed measured ones by 0.5 eV on average, and was about as often too wide as too narrow.", "r²SCAN+U can choose the wrong magnetic order, or give one to a crystal that really has none."], "caution": "Some of these results are doubtful; see the notes after them.", "values": {"static_permittivity": 22.7, "electronic_permittivity": 4.97, "ionic_permittivity": 17.8, "refractive_index": 2.23, "principal_refractive_indices": [2.186, 2.25, 2.25], "birefringence": 0.064, "reflectance_below_the_gap": 0.145, "electronic_polarisability_Å3_per_formula_unit": 23.8, "static_permittivity_tensor": [[26.6, 0, 0], [0, 26.6, 0], [0, 0, 15.0]], "electronic_permittivity_tensor": [[5.06, 0, 0], [0, 5.06, 0], [0, 0, 4.78]], "born_charges_e": [{"site": "Sr1", "mean": 2.47, "tensor": [[2.37, 0, 0], [0, 2.37, 0], [0, 0, 2.65]]}, {"site": "Sr2", "mean": 2.5, "tensor": [[2.41, 0, 0], [0, 2.41, 0], [0, 0, 2.68]]}, {"site": "Sr3", "mean": 2.53, "tensor": [[2.42, 0, 0], [0, 2.42, 0], [0, 0, 2.74]]}, {"site": "Ca", "mean": 2.49, "tensor": [[2.37, 0, 0], [0, 2.37, 0], [0, 0, 2.72]]}, {"site": "Mn1", "mean": 5.65, "tensor": [[6.49, 0, 0], [0, 6.49, 0], [0, 0, 3.97]]}, {"site": "Mn2", "mean": 5.68, "tensor": [[6.64, 0, 0], [0, 6.64, 0], [0, 0, 3.77]]}, {"site": "O1", "mean": -2.43, "tensor": [[-1.88, 0, 0], [0, -1.88, 0], [0, 0, -3.52]]}, {"site": "O2", "mean": -2.36, "tensor": [[-1.77, 0, 0], [0, -1.77, 0], [0, 0, -3.54]]}, {"site": "O3", "mean": -2.38, "tensor": [[-1.86, 0, 0], [0, -1.86, 0], [0, 0, -3.42]]}, {"site": "O4", "mean": -2.38, "tensor": [[-1.84, 0, 0], [0, -1.84, 0], [0, 0, -3.45]]}, {"site": "O5", "mean": -2.96, "tensor": [[-1.71, 0, 0], [0, -6.02, 0], [0, 0, -1.14]]}, {"site": "O6", "mean": -2.92, "tensor": [[-5.91, 0, 0], [0, -1.7, 0], [0, 0, -1.15]]}], "infrared_active_frequencies_cm-1": [78, 116, 137, 153, 160, 189, 194, 217, 229, 255, 269, 292, 306, 316, 328, 332, 389, 439, 460, 531, 536, 550, 569, 646], "permittivity_that_each_adds": [0.14, 0.35, 0.8, 0.05, 2.89, 0.13, 0.97, 0.01, 0.87, 0.38, 0.0, 0.12, 0.02, 0.0, 5.75, 1.7, 1.67, 0.04, 0.2, 0.02, 0.79, 0.81, 0.0, 0.05], "other_optical_frequencies_cm-1": [305, 329], "highest_polar_longitudinal_frequency_cm-1": 779}, "structure": {"cell": {"a": 3.765, "c": 12.336}, "sites": [["Sr", "1a", 0, 0, 0], ["Sr", "1a", 0, 0, 0.292], ["Sr", "1b", 0.5, 0.5, 0.5061], ["Ca", "1b", 0.5, 0.5, 0.7916], ["Mn", "1a", 0, 0, 0.6535], ["Mn", "1b", 0.5, 0.5, 0.1448], ["O", "1a", 0, 0, 0.4952], ["O", "1a", 0, 0, 0.8066], ["O", "1b", 0.5, 0.5, 0.3029], ["O", "1b", 0.5, 0.5, 0.9855], ["O", "2c", 0.5, 0, 0.1457], ["O", "2c", 0.5, 0, 0.6557]], "relaxed_in": "r²SCAN+U (U = 1.7 eV on Mn)", "starting_structure": "a calculated one from the Materials Project"}, "ground_state": {"method": "r²SCAN+U", "program": "dft", "energy_above_hull_meV_per_atom": 14, "magnetic_order": "antiferromagnetic"}, "notes_on_the_results": {"notes": ["Of the 17.8 that the ions add to the mean permittivity, 5.75 comes from the vibration at 328 cm⁻¹ (kinetic energy 51% O and 48% Mn), 2.89 from that at 160 cm⁻¹ (42% Sr, 35% O and 17% Mn) and 1.70 from that at 332 cm⁻¹ (54% O and 46% Mn). The lowest vibration that adds 0.1 or more is at 78 cm⁻¹ (51% Sr, 24% O and 22% Mn), and adds 0.14. The polar vibrations' mean frequency, weighted by what each adds and taken over inverse squares, is 226 cm⁻¹.", "The lowest optical vibration's kinetic energy is 51% Sr, 24% O and 22% Mn, and the highest one's 88% O.", "Where the gap without exact exchange is narrow or closed, as it is here, HSE06's electronic permittivity can be far off.", "For comparison, the crystal was relaxed again and calculated wholly in PBEsol, with a U of 3.9 eV on Mn. Its volume there is 1.3% smaller. Its gap on the k-mesh is then 0.93 eV. That gives a mean electronic permittivity of 6.22 and a static one of 24.2, with the lowest vibration at 76 cm⁻¹. That relaxation, and any run in PBEsol with phonons or Berry phases, count in this record's times, but not in its values."]}, "run_times": {"this_property": ["r²SCAN+U finite-difference Γ-point phonons with their ground state (28 atoms, 64 k-points, spin-polarised): 13 min on 16 vCPUs (Intel Xeon).", "r²SCAN+U single point with Berry-phase polarisation, 37 runs (28 atoms, 147 k-points, spin-polarised): 11 s to 1.8 min each on 16 vCPUs, summing to 28 min.", "HSE06 single point (28 atoms, 32 k-points, spin-polarised): 41 s on 16 vCPUs (AMD EPYC).", "HSE06 DFPT permittivity and Born charges with their ground state (28 atoms, 32 k-points, spin-polarised): 31 min on 32 vCPUs (AMD EPYC).", "PBEsol+U single point (28 atoms, 32 k-points, spin-polarised): 25 s on 4 vCPUs (AMD EPYC).", "PBEsol+U single point, 2 runs (28 atoms, spin-polarised): 19 s (100 k-points) and 22 s (128 k-points) on 16 vCPUs (AMD EPYC).", "PBEsol+U relaxation (28 atoms, 64 k-points, spin-polarised, 6 steps): 34 s on 16 vCPUs (AMD EPYC).", "PBEsol+U single point with band energies, 2 runs (28 atoms, 100 k-points, spin-polarised): 19 s (bands at 5 k-points) and 66 s (bands at 94 k-points) on 16 vCPUs (AMD EPYC).", "PBEsol+U DFPT Γ-point phonons, permittivity and Born charges with their ground state (28 atoms, 64 k-points, further k-points of its own for the field's response, spin-polarised): 2.2 min on 16 vCPUs (AMD EPYC).", "Together these used 29 vCPU-hours."]}}